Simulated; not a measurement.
{"formula": "Rb2PdPu3O12", "space_group": "R-3", "property": "magnetic ground state among collinear orders", "method": {"name": "r²SCAN+U (U = 1 eV on Pu)", "program": "dft", "known_error": "Our tests don't give its error for the magnetic order of a compound of Np or Pu, and it can choose the wrong order, or give one to a crystal that really has none."}, "notes": ["The moments are spins alone, and a site's is that within a sphere whose radius is about 0.4 of its atom's shortest bond.", "A label such as O1 counts that element's sites, in the structure's order.", "The values with spin–orbit coupling rest on a further run, with no atom moved and the spins started along c. All the others leave it out. A small change in an actinide's spin doesn't show that the coupling matters little.", "The moments on plutonium are the spins alone, without the orbital moment, which opposes the spin and is usually as large or larger. The real moments on plutonium, and their order, may be quite different, or they may vanish.", "With spin–orbit coupling a gap in r²SCAN+U is usually too narrow, so it needn't be nearer the real one than the gap without."], "caution": "Some of these results are doubtful; see the notes after them.", "structure": {"cell": {"a": 7.868, "c": 17.69}, "sites": [["Rb", "6c", 0, 0, 0.3627], ["Pd", "3a", 0, 0, 0], ["Pu", "9d", 0.5, 0, 0.5], ["O", "18f", 0.08, 0.5144, 0.8605], ["O", "18f", 0.0874, 0.545, 0.607]], "relaxed_in": "r²SCAN+U (U = 1 eV on Pu)", "starting_structure": "a calculated one from the Alexandria database"}, "values": {"magnetic_order": "ferromagnetic", "kind_of_order_is_decided_in_this_method": true, "net_moment_μB_per_formula_unit": 6.0, "magnetisation_T": 0.22, "site_moments_μB": {"Pd": 0.05, "Pu": 1.97, "O1": -0.12, "O2": -0.11}, "with_spin_orbit": {"sizes_of_spin_moments_μB": {"Pu": 1.82}, "net_spin_moment_μB_per_formula_unit": 5.7}, "without_it_on_the_same_k_points": {"sizes_of_spin_moments_μB": {"Pu": 1.97}, "net_spin_moment_μB_per_formula_unit": 6.0}, "list_of_orders": [{"order": "parallel spins", "energy_meV_per_magnetic_atom": 0}, {"order": "spins opposed in none of the Pu–Pu pairs at 3.93 Å and half at 6.32 Å", "energy_meV_per_magnetic_atom": 2.8}, {"order": "spins opposed in none of the Pu–Pu pairs at 3.93 Å and all at 6.32 Å", "energy_meV_per_magnetic_atom": 5.3}, {"order": "spins opposed in 1/3 of the Pu–Pu pairs at 3.93 Å and 1/3 at 6.32 Å", "energy_meV_per_magnetic_atom": 7.2}]}, "ground_state": {"method": "r²SCAN+U", "program": "dft", "energy_above_hull_meV_per_atom": 103}, "notes_on_the_results": {"notes": ["By their coarse meshes of k-points, the list's energies can be several meV off.", "The crystal's relaxation began in space group R-3m with 18 atoms in the primitive cell, and didn't keep that symmetry.", "This is the lowest state found from eight collinear starts. The list's distances and energies, per Pu, are from rougher runs with fewer k-points, on the structure relaxed from parallel spins. With the full k-points, and relaxed only where that promised a gain, the best other state of short period (spins opposed in none of the pairs at 3.93 Å and all at 6.32 Å) lies 5.2 meV per Pu higher. An order that turns over less often, as with two layers up and two down, or unevenly, as with one spin in four, lies closer to parallel spins, at +2.8 meV per Pu with the full k-points, but isn't counted as the best other state. The list leaves out further states, from +10.2 up.", "The electrons with a U may settle in several states, and this is the lowest that a search found in this cell. The orbitals with a U have less symmetry than the starting structure, and the atoms were free to follow. An order of f orbitals can distort a crystal far more here than it really does. A run that starts from free atoms' orbitals, with high parallel spins, ends instead in a metal. That lies 13 meV per atom above the lowest state that a search of the orbitals finds, with both on a starting guess that a learned potential had relaxed and DFT hadn't."]}}